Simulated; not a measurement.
{"formula": "KAg2Be2F7", "space_group": "R32", "property": "relaxed structure and formation energy", "method": {"name": "r²SCAN", "program": "dft", "known_error": "On oxides and halides in our tests, it missed measured formation enthalpies by 0.07 eV per atom and volumes by 1% on average. Its competing phases and elements may have used any of our builds. Put on one zero, their energies agreed within 0.13 meV per atom in nine of ten, but about one magnetic run in fifty ended in another state."}, "notes": ["The hull is built from a list of measured and predicted phases of these elements, in the same method. Most of those were relaxed by a learned potential and then loosely by DFT, which in a few left the potential's cell as it was.", "In our tests the cohesive energies of 22 transition metals missed by 0.4 eV per atom on average, and a compound carries its elements' errors in proportion.", "A label such as F1 counts that element's sites, in the structure's order.", "The formation energy is relative to bcc K, fcc Ag, hcp Be and F₂ molecules.", "Our list of phases has no other structure of this formula, so none was compared.", "r²SCAN puts Cu's and Ag's filled d levels too high, so such a compound's gap is typically 1 to 2 eV too narrow, and can close."], "values": {"formation_energy_eV_per_atom": -2.624, "energy_above_hull_meV_per_atom": 56, "cohesive_energy_eV_per_atom": 4.32, "band_gap_eV": 2.86, "gap_is_direct": false, "least_direct_gap_eV": 2.95, "density_g_per_cm3": 3.99, "volume_Å3_per_atom": 14.06, "magnetic_order": "none", "dimensions_of_bonding": 3, "is_polar": false, "nearest_neighbours_Å": {"Be–F": 1.53, "Ag–F": 2.47, "K–F": 2.62}, "neighbours": {"K": "6 F at 2.62 Å [distorted KF₆ trigonal prism]", "Ag": "9 F (3 at 2.47, 3 at 2.75 and 3 at 2.92 Å) and 3 Ag at 2.94 Å", "Be": "4 F (3 at 1.53 and 1 at 1.58 Å) [BeF₄ tetrahedron, angles 102 to 116°]", "F1": "2 Be at 1.58 Å (180° apart) and 6 Ag at 2.92 Å", "F2": "1 Be at 1.53 Å, 2 Ag at 2.47 and 2.75 Å and 1 K at 2.62 Å"}, "shortest_distances_of_other_pairs_Å": {"Be–Be": 3.16, "Ag–Be": 3.23, "K–Be": 3.68}, "lowest_mixture_of_other_formulas": [{"formula": "Ag2BeF4", "space_group": "Pnma", "share_of_atoms": 0.583, "formation_energy_eV_per_atom": -2.177, "structure_is_by_analogy": true}, {"formula": "KBeF3", "space_group": "P2_12_12_1", "share_of_atoms": 0.417, "formation_energy_eV_per_atom": -3.383, "structure_is_from": "the Materials Project"}], "energy_above_that_mixture_meV_per_atom": 56}, "structure": {"cell": {"a": 5.045, "c": 22.971}, "sites": [["K", "3a", 0, 0, 0], ["Ag", "6c", 0, 0, 0.1751], ["Be", "6c", 0, 0, 0.4311], ["F", "3b", 0, 0, 0.5], ["F", "18f", 0.0009, 0.2969, 0.4171]], "relaxed_in": "r²SCAN", "before_relaxation": {"source": "a calculated one from the Alexandria database", "space_group": "R32", "cell": {"a": 5.292, "c": 23.079}, "sites": [["K", "3a", 0, 0, 0], ["Ag", "6c", 0, 0, 0.1898], ["Be", "6c", 0, 0, 0.4304], ["F", "3b", 0, 0, 0.5], ["F", "18f", 0.0015, 0.2839, 0.4141]]}}, "notes_on_the_results": {"notes": ["DFT reaches this structure both by itself and after a learned potential has taken the relaxation's first steps. No distortion of lower symmetry was looked for, except any that an order of spins or orbitals brings, so the crystal may be unstable against one.", "Through its 9 F, Ag shares faces with 3 Ag, edges with 6 Be, and corners with 9 Ag. Through its 4 F, Be shares edges with 6 Ag, and a corner with 1 Be (Be–F–Be 180°). That count leaves out K.", "No moments survive from a start with parallel spins.", "The band gap is indirect, from the zone-boundary point k = (0, 0.5, 1) to Γ. The least direct gap lies at Γ. Here k is in the reciprocal axes of the conventional cell."]}, "run_times": {"relaxation_and_ground_state": ["The learned potential PET-MAD, first guess at the structure, which DFT may not use (12 atoms): 11 s on 4 vCPUs (AMD EPYC).", "r²SCAN single point, 3 runs (12 atoms): from 7 s (64 k-points, spin-polarised) to 19 s (256 k-points) on 4 vCPUs, summing to 34 s.", "r²SCAN relaxation, 2 runs (12 atoms): 14 s (32 k-points, 7 steps) and 18 s (64 k-points, 9 steps) on 4 vCPUs (Intel Xeon).", "r²SCAN single point with band energies, 2 runs (12 atoms, 64 k-points): 10 s (bands at 8 k-points) and 18 s (bands at 50 k-points) on 4 vCPUs (Intel Xeon).", "Together these used 7.0 vCPU-minutes."]}}